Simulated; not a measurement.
{"formula": "C21H15FO2S", "space_group": "P2_1", "property": "spin–orbit splittings at the band edges", "method": {"name": "r²SCAN with spin–orbit coupling", "program": "dft", "known_error": "In our tests on 11 semiconductors with no atom heavier than tellurium, r²SCAN's split-off energies were typically 5% under the measured ones (in Carrier and Wei, arXiv:cond-mat/0403409), while its gaps are usually too narrow, and its spin splittings have had only one test against measurement (Sakano et al., arXiv:1205.3005)."}, "notes": ["The bands, and so the gap, were made self-consistent with spin–orbit coupling, with no atom moved.", "Coordinates of k are in the reciprocal axes of the conventional cell.", "The remaining notes are on the crystal's structure and ground state.", "In a crystal of molecules, the gap in r²SCAN+rVV10 was typically 35 to 45% narrower than by G₀W₀ in our tests."], "structure": {"cell": {"a": 9.954, "b": 6.865, "c": 11.902, "beta": 108.58}, "sites": [["C", "2a", -0.0115, 0.0091, 0.078], ["C", "2a", 0.009, 0.0234, 0.8789], ["C", "2a", 0.036, 0.8363, 0.6293], ["C", "2a", 0.0712, 0.5173, 0.0437], ["C", "2a", 0.0931, 0.528, 0.2377], ["C", "2a", 0.1354, 0.0063, 0.122], ["C", "2a", 0.1564, 0.0244, 0.9247], ["C", "2a", 0.225, 0.5237, 0.2237], ["C", "2a", 0.2207, 0.0134, 0.0473], ["C", "2a", 0.3269, 0.4876, 0.8018], ["C", "2a", 0.3673, 0.5176, 0.3066], ["C", "2a", 0.362, 0, 0.5351], ["C", "2a", 0.3766, 0.0073, 0.0979], ["C", "2a", 0.3801, 0.0733, 0.6473], ["C", "2a", 0.3933, 0.4182, 0.916], ["C", "2a", 0.3915, 0.4425, 0.4209], ["C", "2a", 0.4084, 0.5691, 0.7384], ["C", "2a", 0.4453, 0.0793, 0.2118], ["C", "2a", 0.4602, 0.9273, 0.0345], ["C", "2a", 0.4727, 0.9331, 0.4993], ["C", "2a", 0.4833, 0.5802, 0.2731], ["H", "2a", 0.0403, 0.2181, 0.3816], ["H", "2a", 0.0754, 0.5004, 0.8637], ["H", "2a", 0.0738, 0.8413, 0.553], ["H", "2a", 0.1231, 0.8209, 0.7119], ["H", "2a", 0.1854, 0.993, 0.2169], ["H", "2a", 0.22, 0.0382, 0.8664], ["H", "2a", 0.2135, 0.4716, 0.7607], ["H", "2a", 0.2893, 0.1254, 0.6702], ["H", "2a", 0.3042, 0.3868, 0.4471], ["H", "2a", 0.3314, 0.3541, 0.9665], ["H", "2a", 0.3582, 0.6235, 0.6492], ["H", "2a", 0.3836, 0.1446, 0.262], ["H", "2a", 0.4106, 0.8652, 0.9472], ["H", "2a", 0.4529, 0.8737, 0.4113], ["H", "2a", 0.4661, 0.6369, 0.1847], ["O", "2a", 0.0595, 0.2192, 0.656], ["O", "2a", 0.2128, 0.5179, 0.1058], ["S", "2a", 0.053, 0.5651, 0.3701], ["F", "2a", 0.2297, -0.0073, 0.4559]], "relaxed_in": "r²SCAN+rVV10", "starting_structure": "a measured one from the Crystallography Open Database"}, "values": {"r²SCAN_gap_without_the_coupling_eV": 2.93, "r²SCAN_gap_with_the_coupling_eV": 2.93, "valence_top_at": "zone-boundary point k = (0.5, 0, 0)", "conduction_bottom_at": "Γ", "valence_spin_splitting_meV": 0, "valence_spin_splitting_coefficient_α_eV_Å": "under 0.05", "conduction_spin_splitting_meV": 0, "conduction_spin_splitting_coefficient_α_eV_Å": "under 0.05"}, "ground_state": {"method": "r²SCAN+rVV10", "program": "dft", "energy_above_hull_meV_per_atom": 224, "magnetic_order": "none"}, "notes_on_the_results": {"notes": ["Without the coupling, neither edge is a threefold level that lies clear of the other bands, so no split-off energy is given.", "Spins at the valence edge: the band's two branches lie within 1 meV of each other. Near the zone-boundary point k = (0.5, 0, 0) they have no splitting that is linear in k, or one with a coefficient under 0.05 eV Å.", "Spins at the conduction edge: the band's two branches lie within 1 meV of each other. Near Γ they have no splitting that is linear in k, or one with a coefficient under 0.05 eV Å.", "The remaining notes are on the crystal's structure and ground state.", "Its volume ends 5% smaller than in the measured structure from which it began. The calculation leaves out thermal and zero-point expansion."]}, "run_times": {"this_property": ["r²SCAN single point, 2 runs (80 atoms): 12 s (12 k-points) and 38 s (54 k-points) on 16 vCPUs (Intel Xeon).", "r²SCAN single point with band energies, 2 runs (80 atoms, 12 k-points): 33 s (bands at 22 k-points) and 56 s (bands at 60 k-points) on 16 vCPUs (Intel Xeon).", "r²SCAN+SOC single point with band energies (80 atoms, 12 k-points, with a search for the band edges over many further k-points): 8.9 min on 16 vCPUs (Intel Xeon).", "Together these used 3.0 vCPU-hours."]}}